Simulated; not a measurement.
{"formula": "La3AsS5Br2", "space_group": "Cc", "property": "spin–orbit splittings at the band edges", "method": {"name": "r²SCAN with spin–orbit coupling", "program": "dft", "known_error": "In our tests on 11 semiconductors with no atom heavier than tellurium, r²SCAN's split-off energies were typically 5% under the measured ones (in Carrier and Wei, arXiv:cond-mat/0403409), while its gaps are usually too narrow, and its spin splittings have had only one test against measurement (Sakano et al., arXiv:1205.3005)."}, "notes": ["The bands, and so the gap, were made self-consistent with spin–orbit coupling, with no atom moved.", "Coordinates of k are in the reciprocal axes of the conventional cell.", "The remaining notes are on the crystal's structure and ground state.", "The gap in r²SCAN+rVV10 is typically 20 to 30% too narrow, by our tests."], "values": {"r²SCAN_gap_without_the_coupling_eV": 2.48, "r²SCAN_gap_with_the_coupling_eV": 2.46, "valence_top_at": "near k = (0, 0.04, 0)", "conduction_bottom_at": "zone-boundary point k = (1, 0, 0)", "valence_spin_splitting_meV": 7, "valence_spin_splitting_coefficient_α_eV_Å": 0.1, "conduction_spin_splitting_meV": 0, "conduction_spin_splitting_coefficient_α_eV_Å": 0.08}, "measured": ["Measured: band gap 2.83 eV (monoclinic, Pr3AsS5Cl2 type, powder, 300 K, UV-Vis diffuse reflectance)."], "structure": {"cell": {"a": 22.3, "b": 7.15, "c": 7.158, "beta": 98.52}, "sites": [["La", "4a", 0, 0.197, 0], ["La", "4a", 0.1505, 0.1997, 0.4971], ["La", "4a", 0.3488, 0.2942, 0.8542], ["As", "4a", 0.3025, 0.1916, 0.3029], ["S", "4a", 0.0777, 0.0494, 0.7505], ["S", "4a", 0.2366, 0.048, 0.8304], ["S", "4a", 0.2679, 0.4132, 0.4867], ["S", "4a", 0.3783, 0.0795, 0.5193], ["S", "4a", 0.4199, 0.4452, 0.1824], ["Br", "4a", 0.0055, 0.3787, 0.3863], ["Br", "4a", 0.1369, 0.3862, 0.1095]], "relaxed_in": "r²SCAN+rVV10", "starting_structure": "a guess, made by putting other elements into another crystal's structure, and relaxing or resizing it with learned potentials"}, "ground_state": {"method": "r²SCAN+rVV10", "program": "dft", "energy_above_hull_meV_per_atom": 0, "magnetic_order": "none"}, "notes_on_the_results": {"notes": ["Without the coupling, neither edge is a threefold level that lies clear of the other bands, so no split-off energy is given.", "Spins at the valence edge: the band's two branches lie 7.0 meV apart. The edge lies 0.037 Å⁻¹ from Γ, where time reversal makes them meet, and 1.8 meV higher than the band there. Near Γ they part by 2αk, with a linear coefficient α of 0.10 eV Å along [0 1 0], 0.08 along [3 0 −1], and next to nothing at right angles to both. The spins mix Rashba's pattern with Dresselhaus's. Their component along any one axis makes up at most 57% of their squared length, with each direction of k weighted by its splitting squared. Rashba's pattern makes up 74% of the spins' squared length, with the same weights.", "Spins at the conduction edge: the band's two branches lie within 1 meV of each other. Near the zone-boundary point k = (1, 0, 0) they part by 2αk, with a linear coefficient α of 0.08 eV Å along [0 1 0], under 0.05 along [2 0 −3], and next to nothing at right angles to both. The spins mix Rashba's pattern with Dresselhaus's. Their component along any one axis makes up at most 77% of their squared length, with each direction of k weighted by its splitting squared. Rashba's pattern makes up 76% of the spins' squared length, with the same weights."]}, "run_times": {"this_property": ["r²SCAN single point (22 atoms, 25 k-points): 15 s on 4 vCPUs (AMD EPYC).", "r²SCAN single point (22 atoms, 100 k-points): 31 s on 16 vCPUs (Intel Xeon).", "r²SCAN single point with band energies, 2 runs (22 atoms, 25 k-points): 22 s (bands at 10 k-points) and 52 s (bands at 64 k-points) on 16 vCPUs (Intel Xeon).", "r²SCAN+SOC single point with band energies (22 atoms, 25 k-points, with a search for the band edges over many further k-points): 2.7 min on 16 vCPUs (Intel Xeon).", "Together these used 73 vCPU-minutes."]}}